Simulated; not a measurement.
{"formula": "Ca3Ga2Si2", "space_group": "Immm", "property": "electric field gradients and quadrupole couplings", "method": {"name": "r²SCAN", "program": "dft", "known_error": "In our tests on 74 crystals, 83 quadrupole couplings of various elements lay typically 10% from the measured ones, and within 25% four times in five, though small ones can be far off."}, "notes": ["The gradients are for atoms at rest. Vzz is the tensor's principal value of largest size. A coupling is the size of eQVzz/h, for the isotope's tabulated quadrupole moment Q (Stone, IAEA, INDC(NDS)-0833, 2021). A site's number counts its element's sites in the structure's order."], "caution": "Some of these results are doubtful; see the notes after them.", "structure": {"cell": {"a": 4.037, "b": 4.496, "c": 18.151}, "sites": [["Ca", "2a", 0, 0, 0], ["Ca", "4j", 0.5, 0, 0.1845], ["Ga", "4i", 0, 0, 0.4335], ["Si", "4j", 0.5, 0, 0.3578]], "relaxed_in": "r²SCAN", "starting_structure": "a calculated one, made by putting other elements into a structure from the Materials Project or the Crystallography Open Database and relaxing it with the learned potential PET-OMat"}, "values": {"sites": {"Ca1": {"Vzz_1e21_V_per_m2": -1.45, "asymmetry": 0.17, "isotope": "43Ca", "quadrupole_coupling_size_MHz": 1.43, "highest_NQR_line_MHz": 0.306}, "Ca2": {"Vzz_1e21_V_per_m2": 0.39, "asymmetry": 0.1, "isotope": "43Ca", "quadrupole_coupling_size_MHz": 0.382, "highest_NQR_line_MHz": 0.082}, "Ga": {"Vzz_1e21_V_per_m2": 3.36, "asymmetry": 0.68, "Vzz_axis": "along b", "isotope": "69Ga", "quadrupole_coupling_size_MHz": 13.9, "highest_NQR_line_MHz": 7.48}, "Si": {"Vzz_1e21_V_per_m2": -1.09, "asymmetry": 0.85}}}, "ground_state": {"method": "r²SCAN", "program": "dft", "energy_above_hull_meV_per_atom": 0, "magnetic_order": "none"}, "notes_on_the_results": {"notes": ["By Löwdin's projections, Ga's p orbital along the axis of Vzz holds 0.91 electrons, and the two across it 0.78 each on average. These counts move charge from anions to cations, so they compare only between sites with like neighbours, and to about 0.03 electron. In our tests an imbalance of under 0.2 electron followed the gradient poorly.", "At Ca1, Ca2 and Si, a coarser mesh of k-points may change the gradient by up to a quarter, or by 0.04 × 10²¹ V/m² where it is small.", "Where the asymmetry is near 1, Vzz's sign and axis say little."]}, "run_times": {"this_property": ["r²SCAN single point with electric field gradients, 2 runs (7 atoms): 8 s (1,296 k-points) and 14 s (2,700 k-points) on 16 vCPUs (AMD EPYC).", "r²SCAN single point (7 atoms, 512 k-points): 18 s on 4 vCPUs (AMD EPYC).", "Together these used 7.1 vCPU-minutes."]}}